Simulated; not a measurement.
{"formula": "BaCaB12", "space_group": "Fm-3m", "property": "electric field gradients and quadrupole couplings", "method": {"name": "r²SCAN", "program": "dft", "known_error": "In our tests on 74 crystals, 83 quadrupole couplings of various elements lay typically 10% from the measured ones, and within 25% four times in five, though small ones can be far off."}, "notes": ["The gradients are for atoms at rest. Vzz is the tensor's principal value of largest size. A coupling is the size of eQVzz/h, for the isotope's tabulated quadrupole moment Q (Stone, IAEA, INDC(NDS)-0833, 2021)."], "caution": "The crystal's structure or ground state is in some doubt; see the notes after the results.", "values": {"sites": {"Ba": {"Vzz_1e21_V_per_m2": 0.0}, "Ca": {"Vzz_1e21_V_per_m2": 0.0}, "B": {"Vzz_1e21_V_per_m2": -1.07, "asymmetry": 0.07, "Vzz_axis": "along ⟨100⟩ (towards a neighbouring B)", "isotope": "11B", "quadrupole_coupling_size_MHz": 1.05, "highest_NQR_line_MHz": 0.526}}}, "structure": {"cell": {"a": 8.412}, "sites": [["Ba", "4a", 0, 0, 0], ["Ca", "4b", 0.5, 0.5, 0.5], ["B", "48g", 0.1019, 0.25, 0.25]], "relaxed_in": "r²SCAN", "starting_structure": "a calculated one from the Alexandria database"}, "ground_state": {"method": "r²SCAN", "program": "dft", "energy_above_hull_meV_per_atom": 9, "magnetic_order": "none"}, "notes_on_the_results": {"notes": ["Among the atoms of B, Vzz lies along 3 different directions.", "By Löwdin's projections, B's p orbital along the axis of Vzz holds 0.92 electrons, and the two across it 0.77 each on average. These counts move charge from anions to cations, so they compare only between sites with like neighbours, and to about 0.03 electron. In our tests an imbalance of under 0.2 electron followed the gradient poorly.", "The remaining notes are on the crystal's structure and ground state.", "The ground state's bands, in r²SCAN, touch or overlap only slightly, and that functional can close a real gap."]}, "run_times": {"this_property": ["r²SCAN single point with electric field gradients, 2 runs (14 atoms): 7 s (11×11×11 k-mesh) and 8 s (9×9×9 k-mesh) on 4 vCPUs (AMD EPYC).", "r²SCAN single point (14 atoms, 9×9×9 k-mesh): 9 s on 4 vCPUs (AMD EPYC).", "Together these used 96 vCPU-seconds."]}}